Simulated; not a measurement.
{"formula": "Li5AsS4Br2", "space_group": "Amm2", "property": "Bader charges", "method": {"name": "r²SCAN, with Bader's analysis of the density", "program": "our DFT code", "known_error": "In our tests on over 100 crystals, our DFT code's and VASP's mean charges of an element differed by 0.01 e in the median, and by about 0.3 e at most, in perchlorates, where our DFT code's match a calculation with all the electrons."}, "notes": ["A Bader charge is not an oxidation state: in a salt it's usually smaller, and in an alloy it also counts how the atoms share the space.", "Our own script averages the atoms' charges, and gives any maximum of the density on a bond between two like atoms of a non-metal or metalloid to those atoms.", "The remaining notes are on the crystal's structure and ground state.", "The gap in r²SCAN is typically 20 to 30% too narrow, by our tests."], "values": {"mean_charges_e": {"Li": 0.9, "As": 1.22, "S": -0.98, "Br": -0.9}, "mean_basin_volumes_Å3": {"Li": 3.9, "As": 14.3, "S": 33.7, "Br": 38.6}}, "structure": {"cell": {"a": 7.452, "b": 10.695, "c": 6.162}, "sites": [["Li", "2a", 0, 0, 0], ["Li", "8f", 0.2653, 0.1888, 0.48], ["As", "2b", 0.5, 0, 0.0268], ["S", "4c", 0.265, 0, 0.2372], ["S", "4e", 0.5, 0.166, 0.8193], ["Br", "4d", 0, 0.1729, 0.7343]], "relaxed_in": "r²SCAN", "starting_structure": "a calculated one, made by putting other elements into a structure from the Materials Project or the Crystallography Open Database and relaxing it with the learned potential PET-OMat"}, "ground_state": {"method": "r²SCAN", "program": "our DFT code", "energy_above_hull_meV_per_atom": 24, "magnetic_order": "none"}, "run_times": {"this_property": ["Our DFT code, r²SCAN single point with Bader charges (12 atoms, 144 k-points): 24 s on 4 vCPUs (Intel Xeon)."]}}